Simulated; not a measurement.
{"formula": "SrSn3Se4", "space_group": "Pm", "property": "Pockels effect", "method": {"name": "r²SCAN perturbation theory for χ⁽²⁾, the Raman tensors and the Born charges, and r²SCAN+rVV10 finite displacements for the vibrations at Γ, in a clamped cell at 0 K and at low optical frequency", "program": "The DFT code, with our own scripts for combining those by Veithen, Gonze and Ghosez's formula", "known_error": "In our tests on three crystals whose gaps in r²SCAN are under 1.5 eV, CdSe's r was 0.9 times the measured one, GaAs's 1.4 times, and CuCl's had the wrong sign."}, "notes": ["r is in Voigt's notation, with x along a, y along b and z normal to both. Symmetry gives the entries that aren't listed, and all change sign in the inverted crystal.", "Each largest value is over all polarisations of the light and directions of the field. The field's sense, which isn't given, is the one that makes r positive, and its parts' signs follow that.", "A field E changes the refractive index n by −n³rE/2.", "A direction in square brackets is a lattice vector's.", "The electrons' and the ions' parts are given for the six largest entries only.", "Where a cation has a lone pair, as Pb, Bi and Sn can, r²SCAN can greatly overstate the polar distortion, as it did in PbTiO₃ and Sn₂P₂S₆.", "The values leave out spin–orbit coupling."], "caution": "The crystal's structure or ground state is in some doubt; see the notes after the results.", "values": {"largest_r_pm_per_V": 13.6, "largest_n3r_pm_per_V": 544, "largest_n3r_over_the_permittivity_along_the_field_pm_per_V": 12.7, "of_the_largest_r": {"light_polarised": "along [1 0 −1]", "field": "at θ = 20° from z and φ = 180° from x", "electrons_part_pm_per_V": 1.62, "ions_part_pm_per_V": 12.0, "clamped_permittivity_along_the_field": 44.0, "vibrations_that_give_most": [{"frequency_cm-1": 34, "part_pm_per_V": 4.5, "kinetic_energy": "44% on Se, 35% on Sn and 21% on Sr"}, {"frequency_cm-1": 165, "part_pm_per_V": 2.64, "kinetic_energy": "62% on Se and 37% on Sn"}, {"frequency_cm-1": 47, "part_pm_per_V": 2.48, "kinetic_energy": "63% on Sn and 28% on Se"}]}, "of_the_largest_n3r": {"light_polarised": "at θ = 32° from z and φ = 180° from x", "field": "along [1 0 −1]", "refractive_index": 3.432, "r_pm_per_V": 13.4, "electrons_part_pm_per_V": 1.9, "ions_part_pm_per_V": 11.5, "vibrations_that_give_most": [{"frequency_cm-1": 34, "part_pm_per_V": 4.36, "kinetic_energy": "44% on Se, 35% on Sn and 21% on Sr"}, {"frequency_cm-1": 47, "part_pm_per_V": 2.76, "kinetic_energy": "63% on Sn and 28% on Se"}]}, "of_the_largest_n3r_over_the_permittivity": {"light_polarised": "along [1 0 −1]", "field": "at θ = 8° from z and φ = 0° from x", "refractive_index": 3.403, "r_pm_per_V": 11.9, "electrons_part_pm_per_V": 0.88, "ions_part_pm_per_V": 11.1, "clamped_permittivity_along_the_field": 37.0, "vibrations_that_give_most": [{"frequency_cm-1": 34, "part_pm_per_V": 4.18, "kinetic_energy": "44% on Se, 35% on Sn and 21% on Sr"}, {"frequency_cm-1": 165, "part_pm_per_V": 2.83, "kinetic_energy": "62% on Se and 37% on Sn"}]}, "r_pm_per_V": {"r33": 11.3, "r11": -6.02, "r62": -4.36, "r53": -3.84, "r31": -3.59, "r21": -2.76, "r13": 2.75, "r23": -2.46, "r42": -1.37, "r51": 1.15}, "electrons_parts_pm_per_V": {"r33": 0.26, "r11": -1.99, "r62": -1.26, "r53": -1.27, "r31": -1.49, "r21": -1.13}, "ions_parts_pm_per_V": {"r33": 11.0, "r11": -4.04, "r62": -3.1, "r53": -2.58, "r31": -2.11, "r21": -1.63}, "refractive_indices_for_light_polarised": {"at θ = 5° from z and φ = 180° from x": 3.38, "at θ = 85° from z and φ = 0° from x": 3.673, "along b": 3.886}}, "structure": {"cell": {"a": 4.446, "b": 4.222, "c": 11.818, "beta": 91.96}, "sites": [["Sr", "1a", 0, 0, 0], ["Sn", "1a", 0.2247, 0, 0.5064], ["Sn", "1b", 0.5238, 0.5, 0.7308], ["Sn", "1b", 0.7349, 0.5, 0.2398], ["Se", "1a", 0.3324, 0, 0.2499], ["Se", "1a", 0.9318, 0, 0.7358], ["Se", "1b", 0.4928, 0.5, 0.9598], ["Se", "1b", 0.8277, 0.5, 0.4642]], "relaxed_in": "r²SCAN+rVV10", "starting_structure": "a calculated one from the Open Quantum Materials Database"}, "ground_state": {"method": "r²SCAN+rVV10", "program": "dft", "energy_above_hull_meV_per_atom": 31, "magnetic_order": "none"}, "notes_on_the_results": {"notes": ["The electrons' response keeps r²SCAN's own gap, which is about 1.0 eV on its k-mesh, though a mesh can miss the band edges. The cell is clamped, as above its acoustic resonances, so the part that a piezoelectric strain adds is left out.", "The remaining notes are on the crystal's structure and ground state.", "At its size, the gap in r²SCAN+rVV10 is typically 20 to 40% too narrow, by our tests, and can be under half the real one."]}, "run_times": {"this_property": ["r²SCAN DFPT Raman tensors and χ⁽²⁾ with their ground state (8 atoms, 60 k-points, 360-point k-mesh for the density and further k-points of its own for the field's response): 37 min on 16 vCPUs (Intel Xeon).", "r²SCAN+rVV10 finite-difference Γ-point phonons with their ground state (8 atoms, 196 k-points): 2.2 min on 16 vCPUs (AMD EPYC).", "r²SCAN DFPT permittivity and Born charges with their ground state (8 atoms, 196 k-points, 1,050-point k-mesh for the density and further k-points of its own for the field's response): 1.7 min on 16 vCPUs (AMD EPYC).", "Together these used 11 vCPU-hours."]}}